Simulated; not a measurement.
{"material": "amorphous SiO₂/largely crystalline HfO₂ with an oxide layer of 50% C and 50% Gd", "family": "dipole layers between amorphous silica and largely crystalline hafnia", "design": {"dopant": "Gd", "codopant": "C", "share": 50}, "added_cations_1e14_per_cm2": {"C": 3.63, "Gd": 3.63}, "method": "Learned potentials made this structure. NEP89 quenched the two films, and PET-MAD relaxed them, and then, with every mass set to 25 u, melted the middle of the stack at 5000 K, held it at 3200 K for 4.5 ps, cooled it to 1400 K in 9 ps and then to 100 K, and relaxed it. r²SCAN in VASP at 420 eV (PAW, Γ point, dipole correction) then relaxed it for up to 12 steps, towards 0.12 eV/Å. Atoms tagged 0 stayed where the potentials put them, and those tagged 2 moved as one body. A threshold shift is the vacuum step of a blank, which is the same stack with a layer of HfO₂, less this stack's. The learned potential is poor for open 4f shells, so it melted Y in place of Gd, and only the DFT relaxation tells the two apart. There Gd is trivalent, with its 4f electrons held in the core, so their levels are left out of the gap. In trials with C alone, no chain of bonds joined the silica to the hafnia in 12 of 16 cells. The shift of such a cell is that of two separate faces with the oxide between them, and not of a bonded gate stack. About half of the carbon was free CO₂. Our DFT code has no PAW file of Eu, Gd or Yb with 4f in the core, so VASP calculated these cells. The undoped ones are our DFT code's.", "check_against_measurements": "This method missed its check: for six elements, differences between mean shifts were 0.32 V off, where 0.25 was allowed and predicting no change gives 0.44. That supports a large change's direction, and not its size. The other quantities are unchecked. No measured shift was compared for C. Measured with Gd alone, in other stacks: about −0.35 V from a cap of unknown dose, though +0.11 V without the gate's silicon overlayer (Caraveo-Frescas et al., Applied Physics Letters, 2012).", "limits": "There is no silicon channel, gate metal or fixed charge, and the layer was put at the interface by hand. The potentials have no explicit long-range electrostatics. PET-MAD's energies favour large dipoles more than r²SCAN's do, so it probably exaggerates differences between layers. The slab's free faces can set its gap. The melt's height is fixed by an assumed volume for each oxide, which the added thickness mostly repeats.", "note": "This is one small glass. Its step scatters from glass to glass by 0.6 to 1.2 V, depending on the layer, so only the mean of many is a prediction. A state's shares are of its weight inside VASP's PAW spheres, and another division would give other shares.", "zero_of_the_shifts": "The blank only adds HfO₂ to HfO₂, which should shift nothing, yet its vacuum step lies 0.26 ± 0.05 V from that of the stack with no layer, for an unknown cause. So the zero of these shifts is unsure by about that much, and those from the blank were mostly more negative than the measured ones.", "threshold_shift_of_all_cells_V": {"mean": -0.53, "standard_error": 0.09, "cells": 125, "mean_from_the_stack_with_no_layer": -0.276}, "r2SCAN": {"vacuum_step_hafnia_less_silica_eV": -1.153, "slab_gap_eV": 4.481, "highest_filled_state_shares": {"Si": 0.0, "O": 0.88, "Hf": 0.03, "Gd": 0.1, "C": 0.0}, "lowest_empty_state_shares": {"Si": 0.0, "O": 0.15, "Hf": 0.85, "Gd": 0.0, "C": 0.0}, "threshold_shift_V": -0.243, "largest_force_left_eV_per_angstrom": 0.524, "dopants": {"C": {"effective_coordination_number": 2.68, "oxygen_bond_angstrom": 1.26, "share_of_its_oxygens_on_Si": 0.09, "share_of_its_oxygens_on_Hf": 0.36}, "Gd": {"effective_coordination_number": 5.54, "oxygen_bond_angstrom": 2.296, "share_of_its_oxygens_on_Si": 0.05, "share_of_its_oxygens_on_Hf": 0.7}}, "Si_O_Si_bridges": 47, "oxygens_on_one_Si": 2, "O_O_bonds": 0}, "structure_from_the_learned_potentials": {"cell_angstrom": [10.5, 10.5, 30.0], "elements": "Si O O Si O O O O O O O O O O Si O O O O Si O Si O Si O O O Si O O Si O Si Si O O O O O Si O O Si Si Si Si Si O O O O O O Si Si O O O Si Si Si Si O O O O O O Si Si O O O O Hf O O Hf Hf O O Hf O O O O O Hf Hf O O Hf Hf O O Hf O O O O O Hf O O O Hf Hf Hf O O Hf O O O Hf O O O O O O O O Hf O Hf Hf Hf Hf O O O O O O O O Hf Hf Hf Hf O O O O O O O Gd O O C O O O O Gd C Gd O O C O Gd C O", "tags": "1001111100110100100000001010110110011001000101000001100100111100111110012212212222211111122211212111212122211212122211221122112121112212122211111111111111111111111111", "positions_angstrom": [[5.364, 5.094, 10.057], [6.033, 1.217, 6.444], [3.886, 8.082, 8.76], [2.957, 3.243, 11.171], [1.357, 0.901, 12.267], [0.518, 6.388, 12.003], [10.304, 0.3, 10.028], [6.81, 4.512, 10.559], [4.447, 2.524, 8.171], [1.002, 2.716, 5.408], [3.367, 2.58, 12.579], [7.626, 2.165, 11.398], [8.086, 0.843, 8.13], [1.39, 7.803, 9.829], [3.244, 1.565, 8.701], [6.092, 9.52, 7.977], [1.564, 4.035, 11.45], [9.304, 9.105, 8.179], [6.905, 5.936, 6.173], [1.547, 9.244, 6.011], [5.449, 5.414, 8.424], [9.769, 4.477, 8.64], [0.288, 3.91, 7.54], [2.596, 6.413, 6.134], [6.515, 0.068, 12.555], [10.462, 9.365, 5.732], [7.879, 10.146, 10.375], [6.982, 0.121, 7.147], [3.874, 5.921, 13.463], [4.127, 4.127, 10.482], [2.14, 1.703, 6.022], [9.311, 4.285, 11.75], [4.261, 7.054, 12.279], [4.805, 9.402, 8.948], [7.857, 9.764, 6.078], [8.892, 3.341, 9.392], [2.817, 7.675, 11.93], [8.753, 5.523, 7.95], [1.642, 5.239, 5.536], [2.741, 1.166, 13.137], [5.622, 3.816, 6.272], [9.032, 7.354, 6.116], [8.516, 5.862, 6.386], [7.805, 0.576, 11.722], [4.952, 2.414, 6.62], [0.13, 0.056, 11.656], [9.152, 8.893, 6.544], [4.192, 6.049, 6.115], [2.104, 0.169, 5.47], [2.278, 7.878, 5.429], [9.487, 4.816, 5.525], [2.726, 2.01, 10.137], [0.474, 8.993, 11.937], [5.515, 5.344, 6.788], [2.284, 7.912, 8.512], [5.124, 9.584, 10.528], [2.138, 6.531, 7.69], [2.01, 1.713, 7.659], [8.955, 10.37, 9.166], [1.287, 7.71, 11.431], [0.245, 4.955, 11.286], [8.126, 3.581, 10.812], [3.814, 0.082, 8.538], [1.738, 9.137, 7.615], [0.12, 5.293, 9.721], [9.246, 0.404, 12.45], [5.036, 6.388, 11.019], [3.842, 0.03, 12.71], [5.149, 9.775, 12.147], [0.465, 4.179, 5.95], [3.65, 2.209, 5.673], [5.178, 8.275, 12.803], [7.399, 10.058, 24.526], [2.151, 3.046, 24.543], [7.333, 8.402, 20.484], [2.151, 10.051, 24.531], [4.595, 6.544, 24.592], [2.418, 8.234, 20.435], [6.024, 3.047, 23.052], [9.839, 3.05, 24.589], [7.399, 3.054, 24.519], [0.778, 10.052, 23.06], [9.84, 6.554, 24.583], [1.169, 4.744, 19.035], [0.863, 8.328, 19.02], [8.815, 3.03, 20.6], [3.627, 6.533, 20.825], [5.067, 3.104, 19.3], [7.774, 4.842, 20.369], [2.151, 6.554, 24.542], [4.595, 3.041, 24.587], [0.781, 3.053, 23.068], [2.502, 4.75, 20.51], [6.317, 3.027, 20.917], [10.164, 4.801, 22.774], [4.834, 10.179, 18.348], [2.187, 8.299, 22.58], [1.053, 10.056, 20.941], [6.327, 10.146, 20.98], [6.332, 1.397, 18.874], [7.436, 8.301, 22.575], [10.44, 6.363, 19.062], [10.162, 8.303, 22.768], [1.045, 6.518, 20.876], [2.19, 4.804, 22.587], [8.694, 8.302, 24.157], [3.443, 1.294, 24.165], [7.652, 1.294, 20.429], [1.156, 1.206, 18.981], [7.437, 4.809, 22.57], [2.535, 1.237, 20.472], [4.594, 10.044, 24.59], [6.3, 6.563, 20.927], [9.84, 10.052, 24.582], [8.69, 1.302, 24.154], [7.434, 1.302, 22.568], [0.413, 6.533, 17.074], [3.648, 2.972, 20.76], [10.163, 1.305, 22.77], [4.907, 1.295, 22.768], [3.531, 9.973, 20.213], [6.33, 4.814, 19.027], [4.913, 4.798, 22.777], [3.443, 8.294, 24.165], [8.636, 2.424, 15.303], [4.97, 6.479, 19.275], [8.691, 4.801, 24.157], [10.352, 10.134, 19.213], [6.025, 10.047, 23.057], [1.078, 2.999, 20.882], [3.199, 9.935, 17.211], [2.142, 5.148, 14.665], [2.187, 1.306, 22.58], [4.911, 8.295, 22.774], [7.015, 3.225, 16.568], [7.4, 6.553, 24.536], [0.504, 9.953, 16.878], [0.781, 6.552, 23.065], [6.03, 6.548, 23.062], [3.446, 4.795, 24.17], [10.375, 3.038, 19.143], [5.942, 8.364, 19.005], [8.711, 6.849, 20.084], [0.583, 2.976, 17.121], [3.858, 4.742, 18.925], [9.135, 10.15, 15.629], [9.184, 4.72, 18.801], [2.45, 1.262, 14.7], [2.074, 8.11, 16.956], [8.565, 4.616, 15.699], [2.961, 7.176, 15.088], [2.944, 6.09, 14.44], [5.922, 10.304, 16.788], [9.057, 9.274, 17.678], [9.081, 1.335, 18.702], [7.049, 7.13, 15.306], [0.24, 4.694, 15.948], [9.696, 9.757, 16.647], [7.6, 1.034, 16.832], [5.484, 6.476, 16.882], [3.766, 1.644, 18.533], [8.056, 3.44, 15.833], [8.769, 9.915, 20.405], [2.114, 1.3, 16.804], [6.286, 6.802, 16.094], [3.367, 7.631, 18.618]]}, "structure_after_r2SCAN": {"cell_angstrom": [10.5, 10.5, 30.0], "elements": "Si O O Si O O O O O O O O O O Si O O O O Si O Si O Si O O O Si O O Si O Si Si O O O O O Si O O Si Si Si Si Si O O O O O O Si Si O O O Si Si Si Si O O O O O O Si Si O O O O Hf O O Hf Hf O O Hf O O O O O Hf Hf O O Hf Hf O O Hf O O O O O Hf O O O Hf Hf Hf O O Hf O O O Hf O O O O O O O O Hf O Hf Hf Hf Hf O O O O O O O O Hf Hf Hf Hf O O O O O O O Gd O O C O O O O Gd C Gd O O C O Gd C O", "tags": "1001111100110100100000001010110110011001000101000001100100111100111110012212212222211111122211212111212122211212122211221122112121112212122211111111111111111111111111", "positions_angstrom": [[5.383, 5.093, 10.03], [6.033, 1.217, 6.444], [3.886, 8.082, 8.76], [2.964, 3.277, 11.148], [1.393, 0.934, 12.276], [0.525, 6.394, 12.003], [10.326, 0.307, 10.04], [6.796, 4.457, 10.554], [4.447, 2.524, 8.171], [1.002, 2.716, 5.408], [3.444, 2.586, 12.516], [7.664, 2.146, 11.409], [8.086, 0.843, 8.13], [1.404, 7.798, 9.838], [3.244, 1.565, 8.701], [6.092, 9.52, 7.977], [1.558, 4.03, 11.461], [9.304, 9.105, 8.179], [6.905, 5.936, 6.173], [1.547, 9.244, 6.011], [5.449, 5.414, 8.424], [9.769, 4.477, 8.64], [0.288, 3.91, 7.54], [2.596, 6.413, 6.134], [6.55, 0.04, 12.54], [10.462, 9.365, 5.732], [7.919, 10.135, 10.376], [6.982, 0.121, 7.147], [4.023, 5.728, 13.195], [4.095, 4.195, 10.449], [2.14, 1.703, 6.022], [9.307, 4.287, 11.753], [4.338, 7.02, 12.184], [4.805, 9.402, 8.948], [7.857, 9.764, 6.078], [8.902, 3.332, 9.393], [2.862, 7.622, 11.926], [8.753, 5.523, 7.95], [1.642, 5.239, 5.536], [2.847, 1.148, 13.035], [5.622, 3.816, 6.272], [9.032, 7.354, 6.116], [8.516, 5.862, 6.386], [7.844, 0.557, 11.721], [4.952, 2.414, 6.62], [0.179, 0.064, 11.668], [9.152, 8.893, 6.544], [4.192, 6.049, 6.115], [2.104, 0.169, 5.47], [2.278, 7.878, 5.429], [9.487, 4.816, 5.525], [2.727, 2.032, 10.126], [0.56, 9.01, 11.951], [5.515, 5.344, 6.788], [2.284, 7.912, 8.512], [5.219, 9.533, 10.491], [2.138, 6.531, 7.69], [2.01, 1.713, 7.659], [8.979, 10.376, 9.162], [1.326, 7.699, 11.44], [0.246, 4.959, 11.294], [8.134, 3.567, 10.813], [3.814, 0.082, 8.538], [1.738, 9.137, 7.615], [0.117, 5.287, 9.727], [9.283, 0.388, 12.46], [5.127, 6.448, 10.901], [3.868, -0.009, 12.52], [5.208, 9.733, 12.096], [0.465, 4.179, 5.95], [3.65, 2.209, 5.673], [5.226, 8.242, 12.771], [8.68, 10.074, 24.354], [3.432, 3.063, 24.372], [8.54, 8.413, 20.328], [3.432, 10.068, 24.36], [5.875, 6.56, 24.421], [3.629, 8.264, 20.286], [7.304, 3.064, 22.88], [11.119, 3.067, 24.418], [8.679, 3.071, 24.348], [2.059, 10.069, 22.888], [11.121, 6.57, 24.412], [2.353, 4.761, 18.952], [2.023, 8.342, 18.909], [10.039, 3.092, 20.482], [4.856, 6.562, 20.642], [6.337, 3.134, 19.013], [8.965, 4.862, 20.218], [3.432, 6.57, 24.37], [5.875, 3.058, 24.416], [2.061, 3.07, 22.897], [3.766, 4.761, 20.344], [7.557, 3.061, 20.692], [11.444, 4.818, 22.602], [5.895, 10.138, 18.155], [3.468, 8.316, 22.408], [2.288, 10.079, 20.78], [7.582, 10.141, 20.851], [7.509, 1.288, 18.793], [8.716, 8.318, 22.403], [11.623, 6.38, 18.996], [11.442, 8.32, 22.596], [2.305, 6.564, 20.747], [3.471, 4.821, 22.415], [9.974, 8.319, 23.985], [4.724, 1.311, 23.993], [8.86, 1.295, 20.299], [2.346, 1.252, 18.868], [8.718, 4.826, 22.399], [3.794, 1.296, 20.305], [5.875, 10.061, 24.418], [7.516, 6.585, 20.77], [11.121, 10.069, 24.411], [9.971, 1.318, 23.982], [8.715, 1.319, 22.396], [1.331, 6.586, 17.034], [4.915, 3.003, 20.523], [11.443, 1.322, 22.598], [6.188, 1.312, 22.596], [4.744, 10.007, 20.062], [7.544, 4.896, 18.869], [6.193, 4.815, 22.605], [4.724, 8.31, 23.994], [9.343, 2.955, 15.68], [6.174, 6.522, 19.113], [9.971, 4.818, 23.985], [11.557, 10.159, 19.096], [7.305, 10.064, 22.886], [2.358, 3.005, 20.757], [4.272, 9.982, 17.005], [2.393, 5.069, 14.609], [3.468, 1.323, 22.408], [6.191, 8.312, 22.603], [7.43, 3.177, 16.786], [8.681, 6.57, 24.364], [1.607, 10.013, 16.822], [2.062, 6.569, 22.893], [7.31, 6.565, 22.89], [4.727, 4.812, 23.998], [11.578, 3.049, 19.078], [7.148, 8.376, 18.854], [9.907, 6.82, 19.976], [1.545, 3.008, 17.057], [5.079, 4.782, 18.742], [10.296, 10.372, 15.499], [10.375, 4.716, 18.583], [2.792, 1.18, 14.608], [3.116, 8.115, 16.829], [8.707, 4.996, 16.166], [3.574, 6.947, 15.005], [3.278, 5.912, 14.324], [7.013, 10.292, 16.615], [10.1, 9.437, 17.53], [10.268, 1.357, 18.673], [7.964, 7.547, 15.126], [0.618, 4.688, 16.11], [10.804, 9.9, 16.531], [8.677, 1.047, 16.822], [6.41, 6.694, 16.656], [4.978, 1.64, 18.363], [8.448, 3.764, 16.21], [9.986, 9.886, 20.258], [3.169, 1.415, 16.681], [7.218, 7.114, 15.902], [4.561, 7.737, 18.474]]}, "run_times": ["melt and quench of 2 cells with the learned potential PET-MAD, 64 runs (166 atoms): 3,452 to 7,091 s each on 4 vCPUs (AMD EPYC).", "r²SCAN relaxation in VASP, 126 runs (166 atoms): 1,033 to 8,499 s each on 16 vCPUs (AMD EPYC, Intel Xeon).", "HSE06 single point in VASP, 4 runs (166 atoms): 1,476 to 3,916 s each on 16 vCPUs (AMD EPYC)."]}